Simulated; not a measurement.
{"formula": "CaCuO2", "space_group": "P4/mmm", "property": "lattice thermal conductivity", "of": {"temperature_K": 600}, "method": {"name": "the phonons' Boltzmann equation with three-phonon, four-phonon and isotope scattering but none by spins, and wave-like tunnelling between branches, on forces from r²SCAN", "program": "The DFT code, phono3py 4.13 and FourPhonon 1.3, with our own scripts for the force constants", "known_error": "In our test of r²SCAN near 300 K on 7 crystals with such strongly damped phonons, it was typically a factor of 1.4 from the measured value, and mostly too low. None of those was a metal or a magnet, or held hydrogen."}, "notes": ["The crystal is taken as perfectly ordered, and any mixing of its elements on one kind of site, as in a solid solution, would usually lower the conductivity, and greatly if their masses differ widely.", "The conductivity is a mean over directions, for the perfect lattice as it is at 0 K, whether or not that survives to this temperature.", "The force constants were fitted to the forces in 36 randomly displaced supercells, without the long-range forces of Born charges, for which the crystal's gap in r²SCAN is too narrow.", "The forces are those of the antiferromagnetic state that was calculated, at 0 K. Heat that the spins carry is left out, and so is their scattering of phonons. That scattering would lower the lattice's part, above all where the spins are disordered. In our test at 300 K, MnF₂, MnO and MnTe, and NiO and Fe₂O₃ with a U, came out at 0.7 to 1.4 times their measured conductivities, but Cr₂O₃ at 3.4 times.", "The strongest bonds set the cubic forces' share, which says little of a loosely held atom.", "The carriers' medians are weighted by the heat that each mode carries, and that of the free path needn't be the product of the other two. These medians follow whichever modes still carry the heat, so more scattering can raise them.", "Branches are counted from the lowest at each wavevector.", "The phonons' mesh has 3,825 wavevectors, and a listed mode's share of the heat is that of all its equivalent wavevectors together. The modes nearest Γ also stand for the longer waves that the mesh misses, so their shares, and those of the lowest frequencies, depend on the mesh. The four-phonon rates are sampled at random, so the lifetime and share of a mode that is scattered mostly that way can be far off.", "Tunnelling between branches is in the conductivity, and is left out of the shares of the heat and of the medians.", "The heat capacity and the diffusivity too are the vibrations' alone.", "Wavevectors q are in the reciprocal axes of the conventional cell.", "The remaining notes are on the crystal's structure and ground state.", "r²SCAN can choose the wrong magnetic order, or give one to a crystal that really has none."], "caution": "Some of these results are doubtful; see the notes after them.", "values": {"conductivity_W_per_m_K": 4.9, "conductivity_by_axis_W_per_m_K": {"a": 5.6, "b": 5.6, "c": 3.6}, "isotopically_pure_conductivity_W_per_m_K": 5.0, "conductivity_in_100_nm_grains_W_per_m_K": 4.3, "conductivity_by_axis_within_one_100_nm_grain_W_per_m_K": {"a": 4.8, "b": 4.8, "c": 3.4}, "frequency_below_which_heat_is_carried_in_100_nm_grains_cm-1": {"50%": 153, "90%": 332}, "percent_of_heat_by_the_lowest_three_branches_in_100_nm_grains": 61, "lattice_thermal_diffusivity_mm2_per_s": 1.5, "isochoric_heat_capacity_MJ_per_m3_K": 3.39, "heat_carriers": {"median_free_path_nm": 3.9, "median_speed_km_per_s": 4.0, "median_lifetime_ps": 1.1, "percent_of_heat_capacity_that_carries_half_the_heat": 4.8}, "frequency_below_which_heat_is_carried_cm-1": {"50%": 140, "90%": 315}, "percent_of_heat_by_frequency_cm-1": {"0 to 100": 33, "100 to 200": 37, "200 to 300": 18, "300 to 400": 4, "400 to 500": 2, "500 to 600": 5}, "percent_of_heat_by_branch": {"1": 15, "2": 27, "3": 24, "4": 4, "5": 7, "6": 5, "7 to 12": 18}, "modes_that_carry_the_most_heat": [{"branch": 2, "at": "q = (1/15, 0, 0)", "equivalent_wavevectors": 4, "frequency_cm-1": 30, "speed_km_per_s": 5.2, "lifetime_ps": 64, "percent_of_heat": 6.5}, {"branch": 3, "at": "q = (1/15, 1/15, 0)", "equivalent_wavevectors": 4, "frequency_cm-1": 72, "speed_km_per_s": 8.6, "lifetime_ps": 11, "percent_of_heat": 2.7}, {"branch": 3, "at": "q = (1/15, 1/15, 1/17)", "equivalent_wavevectors": 8, "frequency_cm-1": 75, "speed_km_per_s": 8.2, "lifetime_ps": 4.5, "percent_of_heat": 1.8}, {"branch": 2, "at": "q = (2/15, 0, 0)", "equivalent_wavevectors": 4, "frequency_cm-1": 60, "speed_km_per_s": 5.1, "lifetime_ps": 23, "percent_of_heat": 1.7}, {"branch": 3, "at": "q = (1/15, 0, 0)", "equivalent_wavevectors": 4, "frequency_cm-1": 48, "speed_km_per_s": 8.2, "lifetime_ps": 5.7, "percent_of_heat": 1.4}, {"branch": 1, "at": "q = (1/15, 0, 1/17)", "equivalent_wavevectors": 8, "frequency_cm-1": 35, "speed_km_per_s": 4.7, "lifetime_ps": 8.2, "percent_of_heat": 1.2}, {"branch": 3, "at": "q = (2/15, 1/15, 1/17)", "equivalent_wavevectors": 16, "frequency_cm-1": 111, "speed_km_per_s": 8.0, "lifetime_ps": 1.7, "percent_of_heat": 1.1}, {"branch": 3, "at": "q = (1/15, 0, 1/17)", "equivalent_wavevectors": 8, "frequency_cm-1": 53, "speed_km_per_s": 6.9, "lifetime_ps": 3.2, "percent_of_heat": 1.0}], "heat_capacity_weighted_anharmonic_linewidth_percent_of_frequency": 6.8, "cubic_forces_at_classical_thermal_displacements_percent_of_harmonic": 25, "four_phonon_percent_of_heat_carrying_phonons_scattering": 23, "tunnelling_percent_of_conductivity": 10}, "structure": {"cell": {"a": 3.837, "c": 3.162}, "sites": [["Ca", "1a", 0, 0, 0], ["Cu", "1d", 0.5, 0.5, 0.5], ["O", "2e", 0, 0.5, 0.5]], "relaxed_in": "r²SCAN", "starting_structure": "a guess, made by putting other elements into another crystal's structure, and relaxing or resizing it with learned potentials"}, "ground_state": {"method": "r²SCAN", "program": "dft", "energy_above_hull_meV_per_atom": 8, "magnetic_order": "antiferromagnetic"}, "notes_on_the_results": {"notes": ["The conductivity would be 37% higher without four-phonon scattering, and 1% lower in the relaxation-time approximation.", "Our own correction for the longest sound waves, which phono3py's mesh samples poorly, gives 6% of the conductivity.", "The grains' walls are taken to scatter every phonon. The conductivity in grains includes 0.49 W/(m K) of tunnelling, which was calculated again with the walls' scattering added to the modes' widths. The values by axis within one grain include tunnelling.", "Tunnelling isn't calculated again for the mean values without four-phonon scattering and with one isotope of each element, but is held at 0.49 W/(m K).", "By the fitted force constants, the lowest optical mode at Γ is 134 cm⁻¹, moving the atoms mostly along c, with 100% of its kinetic energy on O; and the lowest mode of the waves that double the cell, at X, is 95 cm⁻¹, moving the atoms mostly along c, with 61% of its kinetic energy on O and 39% on Ca. A mode can be low because its atoms are heavy, so these shares needn't show which atom is held most loosely.", "At 600 K its phonons are strongly damped. Heat then also shifts their frequencies, which is left out, and can change the value by a third or more.", "A separate calculation of its harmonic spectrum, by frozen waves, found no imaginary mode at its own wavevectors.", "The remaining notes are on the crystal's structure and ground state.", "The crystal's relaxation began in space group Cmme with 8 atoms in the primitive cell, and ended within 0.03 Å of the higher symmetry of space group P4/mmm.", "Learned potentials relaxed some other structures of this formula and put them higher, and DFT didn't calculate them, so one may still be lower.", "Without a U, the gap in r²SCAN of a compound with moments on an open d shell can be several times too narrow."]}, "run_times": {"this_property": ["Drawing of randomly displaced supercells: 1 s on 4 vCPUs (AMD EPYC).", "r²SCAN single point, 40 runs (spin-polarised): from 39 s (48 atoms, 32 k-points) to 3.7 min (80 atoms, 60 k-points) on 16 vCPUs (AMD EPYC), summing to 52 min.", "phono3py and FourPhonon, phonon Boltzmann transport with three-phonon scattering and randomly sampled four-phonon processes, after a fit of force constants to given forces (4 atoms, 3,825 three-phonon q-points): 2.9 min on 16 vCPUs (AMD EPYC).", "Together these used 15 vCPU-hours."]}}